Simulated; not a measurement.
{"formula": "Sn2P2S6", "space_group": "Pc", "property": "piezoelectric response", "method": {"name": "r²SCAN, from the Berry phases and stresses of strained cells, the Born charges and the vibrations at Γ, at 0 K", "program": "dft", "known_error": "In our tests of r²SCAN on three crystals like wurtzite, d₃₃ was 2 to 20% from the measured one, and a soft crystal's coefficients, or those whose electrons' and atoms' parts largely cancel, can be much further off."}, "notes": ["The coefficients are the independent ones of one domain, in Voigt's notation, with x along a and y in the plane of a and b. e is for a held strain, and d for a free crystal.", "The values leave out spin–orbit coupling.", "The remaining notes are on the crystal's structure and ground state.", "The gap in r²SCAN is typically 20 to 30% too narrow, by our tests."], "caution": "The crystal's structure or ground state is in some doubt; see the notes after the results.", "values": {"largest_longitudinal_e_C_per_m2": 1.35, "largest_longitudinal_d_pC_per_N": 80.8, "largest_shear_d_pC_per_N": 94.5, "size_of_hydrostatic_d_pC_per_N": 81.9, "largest_longitudinal_g_mV_m_per_N": 403, "largest_thickness_coupling_k2_percent": 37.6, "largest_shear_thickness_coupling_k2_percent": 16.1, "largest_clamped_film_e31f_C_per_m2": 0.77, "largest_harvesting_figure_GPa": 1.6, "e_C_per_m2": {"e11": -0.93, "e12": -0.79, "e13": -0.53, "e15": 0.72, "e24": 0.35, "e26": -0.4, "e31": 0.12, "e32": 0.25, "e33": 0.93, "e35": 0.17}, "d_pC_per_N": {"d11": -15.6, "d12": -17.0, "d13": -37.5, "d15": 85.2, "d24": 28.8, "d26": -39.6, "d31": -6.3, "d32": -16.1, "d33": 64.6, "d35": -15.2}, "elastic_constants_GPa": {"C11": 45.4, "C12": 7.2, "C13": 8.7, "C22": 23.7, "C23": 10.9, "C33": 19.5, "C44": 13.0, "C55": 12.0, "C66": 10.5, "C15": 2.6, "C25": 1.6, "C35": 6.1, "C46": 0.7}}, "structure": {"cell": {"a": 6.601, "b": 7.577, "c": 11.885, "beta": 123.88}, "sites": [["Sn", "2a", 0, 0.1042, 0], ["Sn", "2a", 0.4599, 0.3623, 0.5175], ["P", "2a", 0.08, 0.3628, 0.6414], ["P", "2a", 0.3289, 0.1435, 0.7708], ["S", "2a", 0.101, 0.0527, 0.2494], ["S", "2a", 0.3121, 0.4507, 0.1524], ["S", "2a", 0.4889, 0.0681, 0.6723], ["S", "2a", 0.5569, 0.2309, 0.9612], ["S", "2a", 0.8575, 0.2513, 0.4562], ["S", "2a", 0.905, 0.4525, 0.726]], "relaxed_in": "r²SCAN", "starting_structure": "a measured one from the Crystallography Open Database"}, "ground_state": {"method": "r²SCAN", "program": "dft", "energy_above_hull_meV_per_atom": 0, "magnetic_order": "none"}, "notes_on_the_results": {"notes": ["The longitudinal e is largest in size along (x, y, z) = (−0.86, 0.00, 0.50), at +1.35 C/m². Of that, −0.19 comes from the electrons with the atoms held, and +1.54 from the atoms' shifts.", "A plate's most nearly longitudinal thickness vibration has a coupling k² of up to 37.6%, with the plate's normal along (x, y, z) = (−0.35, 0.00, 0.94). Along it, the static permittivity with the cell held is 13.6, and the stiffness against stretching is 15 GPa. A shear thickness vibration's k² is up to 16.1%, with the normal along (x, y, z) = (−0.79, 0.00, 0.61). Its motion is along (x, y, z) = (0.39, 0.00, 0.92), with an e of 0.54 C/m² in size and a stiffness at zero field of 7.7 GPa. The static permittivity along that normal is 22.4.", "In a film that its substrate holds in the plane, the transverse coefficient e₃₁,f, which is the charge on its faces for a stretch in the plane, is up to 0.77 C/m² in size, with the film's normal along (x, y, z) = (−0.96, 0.21, 0.20). With that normal, e₃₁,f is +0.77 C/m² for a stretch along (x, y, z) = (0.04, −0.56, 0.83), against +0.48 for one across that. Of the +0.77, −0.03 comes from the electrons with the atoms held, and +0.80 from the atoms' shifts. The harvesting figure e₃₁,f²/ε is up to 1.6 GPa, with the normal along (x, y, z) = (−0.90, 0.31, 0.31), where e₃₁,f is 0.75 C/m² in size and the film's relative permittivity is 39.3.", "In size, the largest longitudinal d is 80.8 pC/N, along (x, y, z) = (−0.49, 0.00, 0.87). The largest voltage coefficient g of a plate with electrodes on its faces, which is d over the free crystal's permittivity, both along its normal, is 403 mV m/N, along (x, y, z) = (−0.28, 0.00, 0.96). The largest shear coefficient of any cut is 94.5 pC/N in size, with the field along (x, y, z) = (−0.96, 0.00, 0.29), and the shear in a plane that contains the field. The hydrostatic coefficient, which is the polarisation that an equal pressure on all sides gives, is 81.9 pC/N in size.", "The remaining notes are on the crystal's structure and ground state.", "Its volume ends 8% larger than in the measured structure from which it began, which is beyond the usual error."]}, "run_times": {"this_property": ["r²SCAN DFPT Γ-point phonons, permittivity and Born charges with their ground state (20 atoms, 36 k-points, further k-points of its own for the field's response): 2.0 min on 16 vCPUs (AMD EPYC).", "r²SCAN DFPT Γ-point phonons with their ground state (20 atoms, 120 k-points): 4.2 min on 16 vCPUs (AMD EPYC).", "r²SCAN single point with Berry-phase polarisation, 5 runs (20 atoms, 48 k-points): 1.8 to 2.5 min each on 4 vCPUs (AMD EPYC), summing to 11 min.", "r²SCAN single point with Berry-phase polarisation, 4 runs (20 atoms, 48 k-points): 46 to 63 s each on 16 vCPUs (AMD EPYC), summing to 3.9 min.", "Together these used 3.4 vCPU-hours."]}}